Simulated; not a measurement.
{"formula": "Cd2Ga3CrO8", "space_group": "R-3m", "property": "magnetic ordering temperature, exchange couplings and magnons", "method": {"name": "r²SCAN+U (U = 1 eV on Cr) fit to collinear orders' energies, with a classical Monte Carlo", "program": "The DFT code and UppASD 6.0.2", "known_error": "On oxides and fluorides with a U it was mostly too low, and came within a quarter of the measured ordering temperature for 7 of 9 in our first test but only 1 of 11 in a second, where it gave 0.1 to 2 times the measured one, and it was far too high for a ferromagnetic iodide."}, "notes": ["The couplings are from the energies of collinear orders, with the relaxed crystal held. 6 runs were made, in cells of up to 28 atoms. The k-meshes have 32 to 36 points.", "They are fitted to E = −Σ J e·e over pairs of unit vectors, so a positive J favours parallel spins. There are 3 couplings, out to 8.6 Å, which take in those of longer bonds. They have as many terms as there are energies, so nothing tests the fit.", "The magnons are from linear spin-wave theory without anisotropy.", "The Curie–Weiss temperature is much rougher than an ordering temperature, and can have the wrong sign where couplings compete.", "A coupling's neighbours are the number of such pairs that an atom of its first site has, on average.", "With the same couplings, quantum spins S would have mean-field and Curie–Weiss temperatures (S + 1)/S times as large as these classical ones.", "With a U the couplings and magnons may still be too strong. Classical spins order too low, which can hide that in the temperature.", "The remaining notes are on the crystal's structure and ground state.", "In our tests on oxides, the gap in r²SCAN with a U missed measured ones by 0.5 eV on average, and was about as often too wide as too narrow.", "r²SCAN+U can choose the wrong magnetic order, or give one to a crystal that really has none."], "structure": {"cell": {"a": 6.079, "c": 14.996}, "sites": [["Cd", "6c", 0, 0, 0.3744], ["Ga", "9d", 0.5, 0, 0.5], ["Cr", "3a", 0, 0, 0], ["O", "6c", 0, 0, 0.232], ["O", "18h", 0.1425, 0.8575, 0.0899]], "relaxed_in": "r²SCAN+U (U = 1 eV on Cr)", "starting_structure": "a calculated one, made by putting other elements into a structure from the Materials Project or the Crystallography Open Database and relaxing it with the learned potential PET-OMat"}, "values": {"neel_temperature_K": 3.2, "mean_field_temperature_K": 5.3, "curie_weiss_temperature_K": -8.6, "model_keeps_the_order": true, "magnon_bandwidth_meV": 1.2, "fastest_magnon_speed_km_per_s": 0.91, "slowest_magnon_speed_km_per_s": 0.24, "mean_spins_with_what_they_induce_μB": {"Cr": 3.0}, "chief_couplings": [{"pair": "Cr–Cr", "distance_Å": 6.08, "neighbours": 6, "spins": "parallel", "J_meV": -0.07}, {"pair": "Cr–Cr", "distance_Å": 6.11, "neighbours": 6, "spins": "opposed", "J_meV": -0.3}, {"pair": "Cr–Cr", "distance_Å": 8.62, "neighbours": 6, "spins": "opposed", "J_meV": 0.0}]}, "ground_state": {"method": "r²SCAN+U", "program": "dft", "energy_above_hull_meV_per_atom": 0, "magnetic_order": "antiferromagnetic"}, "notes_on_the_results": {"notes": ["All of one atom's couplings add up to: Cr +1.37 meV. In such a sum each counts as positive where it favours this order. In the model, parallel spins lie 1.8 meV per spin above this order, with the structure held.", "In the model this order is stable against every small turn, so no spiral, canting or other order lies lower."]}, "run_times": {"this_property": ["r²SCAN+U single point, 2 runs (28 atoms, 32 k-points, spin-polarised): 18 to 28 s each on 4 vCPUs (Intel Xeon).", "r²SCAN+U single point, 4 runs (28 atoms, spin-polarised): from 7 s (32 k-points) to 21 s (36 k-points) on 16 vCPUs, summing to 59 s.", "UppASD, classical Heisenberg Monte Carlo temperature scan with the model's ground state and spin waves (2 spins and 18 couplings per cell, supercells of some thousands of spins): 16 s on 16 vCPUs (Intel Xeon).", "Together these used 23 vCPU-minutes."]}}